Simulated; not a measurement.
{"formula": "CaBi2NbO8", "space_group": "Cmmm", "property": "orbital make-up of the electronic states", "method": {"name": "r²SCAN, with Löwdin's projections of the states", "program": "our DFT code", "known_error": "In our tests on 61 crystals, our DFT code and VASP agreed within 0.05 eV on a centre and 1 point on a share nine times in ten, but another choice of orbitals often changes a share by 10 to 60% of itself, and typically moves a centre by 0.1 eV, or by 0.3 for an early metal's d and 0.7 for a metal's p."}, "notes": ["Our DFT code projects the states on free atoms' orbitals, made orthogonal by Löwdin's method, and our own script averages over energy, so counts and shares are approximate.", "A shell's centre is the mean energy of the middle 80% of its filled states, over all its element's atoms, and its marks are the means around their 10% and 90% points. Its count includes its share of the bonds, so a formally empty shell has one too.", "What a shell has below the lowest energy that is counted, as in the 2s bands of N, O and F, is left out, so its count can be short.", "Energies are from the Fermi level, and states are counted down to −12 eV, or −17 for Bi 6s. A shell may have gaps between its marks, so its centre is a mean and needn't be a level. Weight in a distant band can pull a mark far out, and the centre too.", "Densities of states are of both spins, and are converged to about 5%, except beside narrow peaks and in dips. Those at the Fermi level are averaged over about 0.1 eV, so beside a steep edge they take in its tail.", "The rest of the states lies in shells that aren't named, such as most elements' outer s, or in no orbital, as between the atoms. Most metals' empty p shells aren't projected on, so their neighbours' counts and shares take in part of that weight.", "The empty d shell of Ca is projected on for the shares, and not for the counts.", "The d shell of Ca is wide enough to take in part of the neighbours' states, so its weight at the Fermi level can be too high.", "These states are calculated without spin–orbit coupling, which would split Bi 6p."], "caution": "The crystal's structure or ground state is in some doubt; see the notes after the results.", "structure": {"cell": {"a": 6.92, "b": 7.103, "c": 6.762}, "sites": [["Ca", "2a", 0, 0, 0], ["Bi", "4l", 0, 0.5, 0.252], ["Nb", "2d", 0, 0, 0.5], ["O", "4i", 0, 0.3172, 0], ["O", "4j", 0, 0.2935, 0.5], ["O", "8o", 0.19, 0, 0.2846]], "relaxed_in": "r²SCAN", "starting_structure": "a calculated one from the Alexandria database"}, "values": {"filled_shells": {"Bi 6s": {"electrons_per_atom": 1.2, "centre_eV": -9.76, "lower_mark_eV": -10.9, "upper_mark_eV": -3.0}, "Bi 6p": {"electrons_per_atom": 1.1, "centre_eV": -5.31, "lower_mark_eV": -6.3, "upper_mark_eV": -3.5}, "Nb 4d": {"electrons_per_atom": 2.5, "centre_eV": -4.74, "lower_mark_eV": -6.4, "upper_mark_eV": -2.9}, "O 2p": {"electrons_per_atom": 5.0, "centre_eV": -3.45, "lower_mark_eV": -6.1, "upper_mark_eV": -2.0}}, "states_at_the_fermi_level_per_eV_per_atom": 0.15, "mean_states_per_eV_per_atom_in_ranges_from_the_fermi_level": {"−1.5 to 0 eV": 0.058, "−0.3 to 0 eV": 0.13, "0 to 0.3 eV": 0.22, "0 to 1.5 eV": 0.17}, "shares_at_the_fermi_level_percent": {"O 2p": 58, "Bi 6s": 26, "Nb 4d": 6, "Ca 3d": 1, "Bi 6p": 1, "the rest": 8}, "states_at_the_fermi_level_per_eV_per_atom_of_its_element": {"Ca 3d": 0.019, "Bi 6s": 0.24, "Bi 6p": 0.009, "Nb 4d": 0.11, "O 2p": 0.13}}, "ground_state": {"method": "r²SCAN", "program": "our DFT code", "energy_above_hull_meV_per_atom": 89, "magnetic_order": "none"}, "notes_on_the_results": {"notes": ["Within 1.5 eV of the Fermi level the density of states, per eV and atom and averaged over about 0.1 eV, is highest (0.36) at +1.00 eV. It stays above half of that from +0.78 to +1.13 eV. Within 1.5 eV of the Fermi level it is lowest (0.000) at the upper end of that range.", "The remaining notes are on the crystal's structure and ground state.", "By the formula's charges, its Bi has a partly filled s shell, so in the real crystal those ions may split into two valences and open a gap. In our tests BaBiO₃, SrBiO₃ and BiO₂ were metals with one Bi site, but had gaps in lower forms with two."]}, "run_times": {"this_property": ["Our DFT code, r²SCAN single point with density of states, 2 runs (12 atoms, 294 k-points, 1,690-point k-mesh for the density of states): 29 to 31 s each on 16 vCPUs (Intel Xeon).", "Of these, the runs added for the analysis of the shells (methods run: r²SCAN) used 8.3 vCPU-minutes.", "Of these, the runs added for the analysis of the Fermi level (methods run: r²SCAN) used 7.7 vCPU-minutes.", "A calculation may also rest on runs that weren't added for it."]}}